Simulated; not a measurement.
{"formula": "BaSn3As3", "space_group": "R-3", "property": "electric field gradients and quadrupole couplings", "method": {"name": "r²SCAN+rVV10", "program": "dft", "known_error": "In our tests on 74 crystals, 83 quadrupole couplings of various elements lay typically 10% from the measured ones, and within 25% four times in five, though small ones can be far off."}, "notes": ["The gradients are for atoms at rest. Vzz is the tensor's principal value of largest size. A coupling is the size of eQVzz/h, for the isotope's tabulated quadrupole moment Q (Stone, IAEA, INDC(NDS)-0833, 2021).", "Spin–orbit coupling is left out, which can move the gradients at and beside Sn. In our tests it moved some heavy elements' by next to nothing, and Bi's in Bi₂Se₃ by over half."], "caution": "Some of these results are doubtful; see the notes after them.", "structure": {"cell": {"a": 6.989, "c": 30.48}, "sites": [["Ba", "6c", 0, 0, 0.1668], ["Sn", "18f", 0.0005, 0.339, 0.3805], ["As", "18f", 0.0005, 0.3261, 0.574]], "relaxed_in": "r²SCAN+rVV10", "starting_structure": "a calculated one from the Alexandria database"}, "values": {"sites": {"Ba": {"Vzz_1e21_V_per_m2": -6.62, "asymmetry": 0.0, "isotope": "137Ba", "quadrupole_coupling_size_MHz": 37.8, "highest_NQR_line_MHz": 18.9}, "Sn": {"Vzz_1e21_V_per_m2": -5.68, "asymmetry": 0.92}, "As": {"Vzz_1e21_V_per_m2": -5.68, "asymmetry": 0.72, "Vzz_axis": "at 52° to its shortest bond (to Sn)", "isotope": "75As", "quadrupole_coupling_size_MHz": 42.7, "highest_NQR_line_MHz": 23.1}}}, "ground_state": {"method": "r²SCAN+rVV10", "program": "dft", "energy_above_hull_meV_per_atom": 81, "magnetic_order": "none"}, "notes_on_the_results": {"notes": ["By Löwdin's projections, As's p orbital along the axis of Vzz holds 1.29 electrons, and the two across it 1.20 each on average. These counts move charge from anions to cations, so they compare only between sites with like neighbours, and to about 0.03 electron. In our tests an imbalance of under 0.2 electron followed the gradient poorly.", "At Ba and Sn, a coarser mesh of k-points may change the gradient by up to a quarter, or by 0.04 × 10²¹ V/m² where it is small.", "Where the asymmetry is near 1, Vzz's sign and axis say little."]}, "run_times": {"this_property": ["r²SCAN+rVV10 single point with electric field gradients, 2 runs (14 atoms): 13 s (196 k-points) and 32 s (500 k-points) on 16 vCPUs (Intel Xeon).", "r²SCAN+rVV10 single point (14 atoms, 196 k-points): 23 s on 16 vCPUs (Intel Xeon).", "Together these used 18 vCPU-minutes."]}}